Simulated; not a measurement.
{"formula": "Y4NBr3Cl2", "space_group": "C2/m", "property": "relaxed structure and formation energy", "method": {"name": "r²SCAN+rVV10", "program": "dft"}, "notes": ["A learned potential took the relaxation's first steps, and DFT finished it. No distortion of lower symmetry was looked for, except any that an order of spins or orbitals brings, so the crystal may be unstable against one.", "The hull is built from a list of measured and predicted phases of these elements, in the same method. Most of those were relaxed by a learned potential and then loosely by DFT, which in a few left the potential's cell as it was.", "In our tests the cohesive energies of 22 transition metals missed by 0.4 eV per atom on average, and a compound carries its elements' errors in proportion.", "A label such as Y1 counts that element's sites, in the structure's order.", "Our list of phases has no other structure of this formula, so none was compared."], "caution": "Some of these results are doubtful; see the notes after them.", "structure": {"cell": {"a": 17.022, "b": 3.694, "c": 7.864, "beta": 103.8}, "sites": [["Y", "4i", 0.1412, 0, 0.0761], ["Y", "4i", 0.5006, 0, 0.2012], ["N", "2a", 0, 0, 0], ["Br", "2c", 0, 0, 0.5], ["Br", "4i", 0.3279, 0, 0.1844], ["Cl", "4i", 0.337, 0, 0.6624]], "relaxed_in": "r²SCAN+rVV10", "before_relaxation": {"source": "a calculated one from the Open Quantum Materials Database", "space_group": "C2/m", "cell": {"a": 17.381, "b": 3.724, "c": 8.002, "beta": 103.32}, "sites": [["Y", "4i", 0.1385, 0, 0.0736], ["Y", "4i", 0.4999, 0, 0.2004], ["N", "2a", 0, 0, 0], ["Br", "2c", 0, 0, 0.5], ["Br", "4i", 0.3288, 0, 0.1795], ["Cl", "4i", 0.3404, 0, 0.67]]}}, "values": {"formation_energy_eV_per_atom": -2.004, "energy_above_hull_meV_per_atom": 43, "cohesive_energy_eV_per_atom": 4.93, "band_gap_eV": 0.0, "states_at_fermi_level_per_eV_per_atom": 0.07, "unenhanced_sommerfeld_coefficient_mJ_per_K2_per_mol_of_atoms": 0.16, "density_g_per_cm3": 4.7, "volume_Å3_per_atom": 24.01, "magnetic_order": "none", "dimensions_of_bonding": 3, "is_polar": false, "nearest_neighbours_Å": {"Y–N": 2.33, "Y–Cl": 2.72, "Y–Br": 2.9}, "neighbours": {"Y1": "1 N at 2.33 Å, 2 Cl at 2.72 Å, 3 Br (2 at 2.90 and 1 at 3.09 Å) and 6 Y (2 at 3.35, 2 at 3.39 and 2 at 3.69 Å) [YNCl₂Br₃ octahedron, angles 79 to 100°]", "Y2": "2 N at 2.43 Å (99° apart), 1 Cl at 2.72 Å, 3 Br (1 at 2.91 and 2 at 2.99 Å) and 5 Y (1 at 3.16, 2 at 3.35 and 2 at 3.39 Å) [YN₂ClBr₃ octahedron, angles 76 to 99°]", "N": "6 Y (2 at 2.33 and 4 at 2.43 Å)", "Br1": "4 Y at 2.99 Å", "Br2": "4 Y (2 at 2.90, 1 at 2.91 and 1 at 3.09 Å)", "Cl": "3 Y at 2.72 Å"}, "lowest_mixture_of_other_formulas": [{"formula": "Y2BrCl2", "space_group": "C2/m", "share_of_atoms": 0.5, "formation_energy_eV_per_atom": -2.092, "structure_is_from": "OQMD"}, {"formula": "Y2NBr2", "space_group": "R-3m", "share_of_atoms": 0.5, "formation_energy_eV_per_atom": -2.003, "structure_is_from": "our own calculations"}], "energy_above_that_mixture_meV_per_atom": 43}, "notes_on_the_results": {"notes": ["The states at the Fermi level are averaged over about 0.1 eV. Its bands overlap so little that this average may be what gives it most of them, so they and the Sommerfeld coefficient are only rough.", "Through its 1 N, 3 Br and 2 Cl, Y1 shares edges with 8 Y, and corners with 2 Y (Y–N/Br–Y 167 to 180°). Through its 2 N, 3 Br and 1 Cl, Y2 shares edges with 8 Y, and corners with 5 Y (Y–N/Br–Y 167 to 180°).", "The formation energy is relative to hcp Y (ferromagnetic in r²SCAN+rVV10, unlike the real metal; the moments lower that metal by about 40 meV per Y atom), N₂ molecules, solid Br₂ and Cl₂ molecules.", "No lower state came from starting with parallel spins.", "It has no gap, as the valence and conduction bands overlap, by at least 0.13 eV.", "Its bands, in r²SCAN+rVV10, touch or overlap only slightly, and that functional can close a real gap."], "on_the_method": {"known_error": "On compounds with a large volume per atom in our tests, it missed measured formation enthalpies by 0.06 eV per atom and volumes by 1.7% on average. Its competing phases and elements may have used any of our builds. Put on one zero, their energies agreed within 0.13 meV per atom in nine of ten, but about one magnetic run in fifty ended in another state."}}, "run_times": {"relaxation_and_ground_state": ["The learned potential PET-MAD, first guess at the structure, which DFT may not use (10 atoms): 11 s on 4 vCPUs (Intel Xeon).", "r²SCAN+rVV10 single point, 2 runs (10 atoms): 11 s (96 k-points, light settings) and 23 s (36 k-points, spin-polarised) on 4 vCPUs (Intel Xeon).", "r²SCAN+rVV10 single point, 4 runs (10 atoms): from 5 s (96 k-points, spin-polarised, light settings) to 13 s (392 k-points) on 16 vCPUs, summing to 36 s.", "r²SCAN+rVV10 relaxation, 2 runs (10 atoms): 9 s (160 k-points, 4 steps) and 14 s (96 k-points, 6 steps) on 16 vCPUs (Intel Xeon).", "r²SCAN+rVV10 single point with band energies, 3 runs (10 atoms, 96 k-points): from 6 s (bands at 30 k-points) to 9 s (bands at 180 k-points) on 16 vCPUs (Intel Xeon), summing to 22 s.", "r²SCAN+rVV10 single point with band energies (10 atoms, 96 k-points, bands at 22 k-points): 13 s on 4 vCPUs (Intel Xeon).", "Together these used 25 vCPU-minutes."]}}